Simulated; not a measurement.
{"formula": "TiO2", "space_group": "Pbca", "property": "core-level binding energy in X-ray photoemission", "of": {"line": "Ti 2p3/2"}, "method": {"name": "HSE06 without the valence electrons' spin–orbit coupling, with a core electron taken out of one atom in a supercell of 96 atoms, and the valence electrons relaxed (ΔSCF)", "program": "dft", "known_error": "In our tests without moments, this calculation in HSE06 missed 25 measured lines of B to Ti by 0.45 eV on average, mostly on the low side."}, "notes": ["The hole leaves the supercell charged. The DFT code adds 0.32 eV for its periodic images, with the electrons' permittivity of 6.2 to 6.8 that it gives in r²SCAN.", "Counted from the valence band's top, an energy tells as much of that top as of the atom's charge, and a spectrum that is counted from the Fermi level would lie higher.", "The energies are the calculation's own, with no measured line to set their scale. In the supercell, the DFT code's search for a lower state of the electrons was off. Satellites, vibrations and surfaces are left out.", "The remaining notes are on the crystal's structure and ground state.", "The gap in r²SCAN is typically 20 to 30% too narrow, by our tests."], "values": {"binding_energy_from_the_valence_band_top_eV": 455.35, "counted_from": "the valence band's top"}, "structure": {"cell": {"a": 5.136, "b": 9.188, "c": 5.453}, "sites": [["Ti", "8c", 0.1382, 0.129, 0.0945], ["O", "8c", 0.0354, 0.7303, 0.11], ["O", "8c", 0.1829, 0.5102, 0.3509]], "relaxed_in": "r²SCAN", "starting_structure": "a measured one from the Crystallography Open Database"}, "ground_state": {"method": "r²SCAN", "program": "dft", "energy_above_hull_meV_per_atom": 0, "magnetic_order": "none"}, "notes_on_the_results": {"notes": ["The same calculation in plain r²SCAN gives 458.13 eV. Part of that difference is the core's own, and alike in all of the element's crystals."]}, "run_times": {"this_property": ["HSE06 single point (24 atoms, 16 k-points): 32 s on 16 vCPUs (AMD EPYC).", "r²SCAN DFPT permittivity and Born charges with their ground state (24 atoms, 72 k-points, 576-point k-mesh for the field's response in a reduced basis): 8.7 min on 16 vCPUs (AMD EPYC).", "pydefect, image-charge correction: 1 s on 4 vCPUs (Intel Xeon).", "HSE06 ΔSCF core-level binding energy from a ground state and a spin-polarised core-hole run (96 atoms, 4 k-points): 16 min on 32 vCPUs (AMD EPYC).", "r²SCAN single point (24 atoms, 16 k-points): 4 s on 4 vCPUs (AMD EPYC).", "r²SCAN ΔSCF core-level binding energy from a ground state and a spin-polarised core-hole run (96 atoms, 4 k-points): 1.8 min on 16 vCPUs (AMD EPYC).", "Together these used 11 vCPU-hours."]}}